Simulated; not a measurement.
{"formula": "Ca(SCN)2", "space_group": "C2/c", "property": "band gap", "method": {"name": "HSE06, without phonons or spin–orbit coupling, but for the values that name the coupling", "program": "dft"}, "notes": ["HSE06's band edges were sought on its k-mesh, at points where the ground state's bands lie at or near their edges, and where its own levels pointed to a narrower gap. So a place that symmetry doesn't fix is usually taken from those bands, and is only rough.", "Coordinates of k are in the reciprocal axes of the conventional cell."], "structure": {"cell": {"a": 9.754, "b": 6.404, "c": 7.761, "beta": 90.29}, "sites": [["Ca", "4e", 0, 0.0883, 0.25], ["C", "8f", 0.1162, 0.3599, 0.8979], ["N", "8f", 0.0566, 0.2128, 0.95], ["S", "8f", 0.2006, 0.4426, 0.3233]], "relaxed_in": "r²SCAN", "starting_structure": "a measured one from the Crystallography Open Database"}, "values": {"band_gap_eV": 4.59, "gap_type": "indirect", "valence_top_at": "near k = (0.57, 0, 0.42)", "conduction_bottom_at": "near k = (0.02, 0.47, 0.02)", "least_direct_gap_eV": 4.76, "least_direct_gap_at": "zone-boundary point k = (1, 0, 0)", "band_gap_with_spin_orbit_eV": 4.59}, "ground_state": {"method": "r²SCAN", "program": "dft", "energy_above_hull_meV_per_atom": 193, "band_gap_eV": 3.82, "magnetic_order": "none"}, "notes_on_the_results": {"notes": ["Spin–orbit coupling doesn't change the gap in r²SCAN on this structure, and so is taken not to change HSE06's."], "on_the_method": {"known_error": "In our tests on crystals other than halides to which it gave 4 to 6 eV, HSE06 missed 14 measured band gaps by 0.4 eV on average, nearly always too narrow, and 28 edges of absorption by as much, either way."}}, "run_times": {"this_property": ["HSE06 single point with band energies (14 atoms, 24 k-points, bands at 7 k-points): 16 s on 16 vCPUs (AMD EPYC).", "r²SCAN+SOC single point with band energies (14 atoms, 48 k-points, with a search for the band edges over many further k-points): 11 s on 16 vCPUs (AMD EPYC).", "Together these used 7.2 vCPU-minutes.", "Of these, the runs added for a study of the band edges with spin–orbit coupling (methods run: r²SCAN+SOC) used 2.9 vCPU-minutes.", "A calculation may also rest on runs that weren't added for it."]}}